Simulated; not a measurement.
{"series": "cyclo[C(CH3)(SiH3)CHCHCHCH]*, on the clean faces of conductors", "what_changes": "the face", "about": "These values are gathered from the members' own records, and the series may have further members that aren't given here. A pair of members is compared in the methods that have both. The methods disagree on it if two put it in opposite orders, each by more than any stated margin, and it's otherwise too close to tell if one is within that margin. Signs are counted likewise. A percentage is null where the mean size is within the margin. Agreement between methods doesn't show that they're right.", "quantities": [{"quantity": "the energy of cyclo[C(CH3)(SiH3)CHCHCHCH](g) → cyclo[C(CH3)(SiH3)CHCHCHCH]*, in eV", "methods_and_checks": ["Plane-wave PAW DFT. rev-vdW-DF2 made the structures and vibrations, from starts that learned potentials proposed, and r²SCAN+rVV10, optB88-vdW and RPBE are single points on those structures. optB88-vdW is close kin to rev-vdW-DF2, so their agreement shows little, and RPBE has no dispersion, so it binds large fragments too weakly. A star marks what is adsorbed. Each fragment is alone in its cell on a clean face, where a film that grows is crowded and rough. Energies are electronic, with no zero-point energy unless they say so. Against 9 binding energies of H, O and small molecules on Ru, Rh and Ir, derived from measurements, the mean absolute error was 0.33 eV (29% of the mean size) in rev-vdW-DF2, 0.49 (43%) in r²SCAN+rVV10, 0.33 (29%) in optB88-vdW and 0.29 (25%) in RPBE. In rev-vdW-DF2, all of them were too strong. RPBE's error is mostly that of NH₃ and two alkanes, which it binds too weakly or not at all. In rev-vdW-DF2, 7 differences between them of over 0.2 eV (0.61 on average) were 25% off, and 100% had the right sign. So rev-vdW-DF2 missed our pass mark (0.2 eV and 25%, with differences under 50% off and 85% right in sign). Trends between faces are barely tested. No measured case had a halogen, a precursor or a large ligand, or was on Mo or a compound."], "members": [{"member": "HfSi(210)", "rev-vdW-DF2": -1.98, "r²SCAN+rVV10": -2.12, "optB88-vdW": -1.93, "RPBE": -0.56}, {"member": "PtSi(011)", "rev-vdW-DF2": -1.81, "r²SCAN+rVV10": -2.19, "optB88-vdW": -1.8, "RPBE": -0.44}, {"member": "ScSi(010)", "rev-vdW-DF2": -2.1, "r²SCAN+rVV10": -2.22, "optB88-vdW": -2.18, "RPBE": -0.74}, {"member": "ZrSi₂(021)", "r²SCAN+rVV10": -1.45, "optB88-vdW": -1.18, "RPBE": 0.3}]}]}